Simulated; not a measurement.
{"formula": "FePO4·2H2O", "space_group": "P2_1/c", "property": "magnetocrystalline anisotropy and orbital moments", "method": {"name": "r²SCAN with spin–orbit coupling, in the projected form, by second variation, without the spins' canting", "program": "dft", "known_error": "On insulators with first-row d³ or high-spin d⁵ ions in our tests, it missed the measured anisotropy by up to 0.35 meV per magnetic atom. On eight of those in the DFT code, second variation missed by up to 0.13 meV, which was half of that crystal's measured value, and gave the wrong sign for one with a tiny anisotropy. r²SCAN has no unique form for spins that can tilt. On 60 random magnets with small cells, in the DFT code but with older PAW data and coarser k-meshes, the spin–orbit part in its multicollinear form, which we trust less, differed from the projected form's by a median of 21%, and had the other sign for 6."}, "notes": ["These values belong to the calculated collinear order, which may well not be the real one, and another order would have others.", "The anisotropy is for 0 K, and includes the dipolar energy. We haven't tested the orbital moments against measurements.", "An element's sites are numbered as they come in the structure.", "The remaining notes are on the crystal's structure and ground state.", "In our tests on oxides, the gap in r²SCAN with a U missed measured ones by 0.5 eV on average, and was about as often too wide as too narrow.", "r²SCAN+U can choose the wrong magnetic order, or give one to a crystal that really has none."], "caution": "Some of these results are doubtful; see the notes after them.", "structure": {"cell": {"a": 5.26, "b": 10.019, "c": 9.917, "beta": 119.45}, "sites": [["Fe", "4e", 0.1245, 0.1749, 0.2097], ["H", "4e", 0.0898, 0.0372, 0.7471], ["H", "4e", 0.3483, 0.1567, 0.519], ["H", "4e", 0.3618, 0.5582, 0.2958], ["H", "4e", 0.4072, 0.6846, 0.0239], ["P", "4e", 0.2625, 0.6432, 0.673], ["O", "4e", 0.0591, 0.6721, 0.7402], ["O", "4e", 0.1438, 0.7081, 0.5124], ["O", "4e", 0.1488, 0.5575, 0.2506], ["O", "4e", 0.2869, 0.0093, 0.1632], ["O", "4e", 0.4036, 0.1398, 0.4399], ["O", "4e", 0.4342, 0.2038, 0.7181]], "relaxed_in": "r²SCAN+U (U = 2.5 eV on Fe)", "starting_structure": "a measured one from the Crystallography Open Database"}, "values": {"anisotropy_constant_MJ_per_m3": 0.037, "anisotropy_energy_meV_per_magnetic_atom": 0.026, "easy_axis": "[1 0 −0.06]", "hard_axis": "b", "direction_is_clear_of_the_known_error": false, "orbital_moments_μB": {"spins along [1 0 −0.06]": {"Fe": 0.014}, "spins along [1 0 0.93]": {"Fe": 0.013}}}, "ground_state": {"method": "r²SCAN+U", "program": "dft", "energy_above_hull_meV_per_atom": 0, "magnetic_order": "antiferromagnetic"}, "notes_on_the_results": {"notes": ["In the calculated order, spins are parallel out to 5.09 Å, and opposed in all of the Fe–Fe pairs at 5.18 Å and in none at 5.26 Å. The real crystal's pattern can be another.", "Spin–orbit coupling is added to the collinear state by second variation. In r²SCAN the spin moments within atomic spheres are Fe ±3.99, O1 ±0.08, O2 ±0.08, O3 ±0.04, O4 ±0.07, O5 ±0.04, O6 ±0.08 μB. This calculation leaves out the U, so its moments and gap differ from the ground state's. Without spin–orbit coupling, and on a rough k-mesh, the gap is about 2.2 eV.", "The easiest direction comes out as [1 0 −0.06]. Spins along [1 0 0.93] cost 0.0260 meV per magnetic atom more, and along b, the hardest, 0.0419. The barrier between the first two is K = 0.0366 MJ/m³. K is less than semilocal functionals usually miss by in an insulator, so which direction is easier isn't settled.", "In meV per magnetic atom, the energy along [1 0 0.93] less that along [1 0 −0.06] is made of +0.0058 from spin–orbit coupling in second variation and +0.0202 from the dipolar fields between the atoms (without a sample's shape). Half the change in each element's spin–orbit energy is Fe −0.0027, H +0.0000, P +0.0002, O +0.0075. That splits what two elements cause together equally between them, and would add up to the first part if second order were exact.", "Orbital moments are means over a site's atoms, projected on orthogonalised (Löwdin) atomic orbitals, in second variation, and positive where parallel to the atom's spin.", "The dipolar part is summed over the spin density of the run without spin–orbit coupling. It leaves out each atom's field on itself, taking an atom to be all the points that lie nearest to it. With touching spheres as the atoms, it would be +0.0212 meV per magnetic atom, in place of +0.0202.", "In its projected form, r²SCAN sees the spin density only along the direction that is being tested, so a tilt of the spins away from that direction has no exchange field. Symmetry lets the spins cant when they lie along some of these directions. The projected form leaves out the energy of that canting, which can exceed the whole anisotropy, and reverse its sign. Second variation in the multicollinear form, which includes canting but can also give an ion a false anisotropy, above all one of spin ½, would make the whole energy along [1 0 0.93] less that along [1 0 −0.06] +0.0144 meV per magnetic atom, in place of +0.0260.", "The finest k-mesh has 192 points, with a smearing of 0.05 eV. The directions are compared by their free energies at that smearing. The PAW data and the cutoff, of 594 eV, are the defaults of the DFT code.", "The remaining notes are on the crystal's structure and ground state.", "The crystal's relaxation moved far from the starting structure."]}, "run_times": {"this_property": ["r²SCAN single point (48 atoms, 24 k-points, spin-polarised): 20 s on 8 vCPUs (Intel Xeon).", "NumPy and SciPy, dipolar sum over the spin density: 36 s on 8 vCPUs (Intel Xeon).", "r²SCAN single point with force-theorem magnetic anisotropy, continued from the converged state, 3 runs (48 atoms, 24 k-points, spin-polarised): from 82 s to 6.2 min (192-point k-mesh for the non-self-consistent bands) on 8 vCPUs (Intel Xeon), summing to 12 min.", "Together these used 1.7 vCPU-hours."]}}